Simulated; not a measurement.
{"material": "amorphous Al₅₁Si₄₉ oxynitride with 37% N", "nominal_atomic_percent": {"Al": 20.63, "N": 22.04, "O": 37.52, "Si": 19.82}, "how_its_cells_were_made": "The learned potential PET-MAD-S 1.6 cooled 6 melts of about 99 atoms (starting temperature 3600 to 4400 K) at 79 to 96 K/ps, with its pressure corrected to DFT's, to 45% of their starting temperature, and then to 300 K in a few ps. VASP, in r²SCAN+rVV10 without spin, then relaxed each glass's atoms and volume at 0 K. Springs kept the hot anions from pairing. So fast a quench leaves more disorder than a real glass has, and the composition may really crystallise or unmix.", "cell": "Number 4 of 6. One cell's values scatter about the glass's.", "atoms_in_the_cell": {"Al": 20, "N": 22, "O": 37, "Si": 20}, "structure": {"method": "A learned potential's quench, last relaxed in r²SCAN+rVV10 by our DFT code.", "cubic_cell_side_angstrom": 10.283, "positions_angstrom": {"Al": [[6.59, 9.65, 9.55], [1.48, 4.39, 9.87], [6.24, 7.67, 4.18], [8.22, 7.68, 10.04], [8.16, 5.55, 2.52], [7.63, 2.39, 2.72], [4.96, 2.47, 5.22], [4.27, 5.91, 8.9], [1.94, 9.38, 4.55], [7.31, 9.66, 2.43], [9.49, 7.85, 4.02], [7.99, 3.34, 8.0], [0.2, 5.51, 4.05], [9.66, 0.48, 3.56], [1.52, 6.66, 5.97], [3.03, 0.95, 7.81], [3.2, 6.87, 3.05], [4.11, 8.12, 6.62], [4.24, 4.43, 0.92], [8.56, 6.62, 6.6]], "N": [[5.9, 1.03, 9.3], [0.67, 5.95, 10.17], [10.03, 6.76, 5.41], [7.08, 2.8, 4.81], [4.4, 6.32, 7.09], [6.74, 8.43, 0.7], [9.53, 1.17, 5.31], [6.94, 0.56, 6.6], [4.39, 4.21, 5.05], [5.57, 5.62, 0.21], [0.07, 1.09, 10.26], [1.19, 1.03, 7.48], [1.89, 0.89, 4.78], [9.78, 6.51, 2.64], [4.35, 0.15, 1.15], [8.87, 4.49, 6.78], [4.37, 1.59, 6.79], [1.96, 1.16, 1.95], [7.41, 3.99, 1.9], [6.86, 5.77, 5.55], [2.05, 5.77, 4.36], [10.03, 8.17, 0.26]], "O": [[0.6, 3.43, 8.59], [8.03, 6.13, 0.63], [6.39, 3.07, 7.44], [3.15, 8.95, 3.35], [8.99, 6.98, 8.43], [1.3, 7.97, 8.25], [3.23, 4.63, 9.72], [8.39, 9.63, 9.49], [4.44, 7.63, 1.79], [6.23, 8.67, 8.17], [2.2, 3.23, 3.56], [2.46, 8.19, 5.78], [7.77, 0.67, 3.74], [0.3, 9.21, 3.88], [6.57, 6.53, 2.69], [4.86, 2.84, 0.94], [4.28, 1.66, 3.76], [9.65, 2.02, 2.54], [0.88, 3.23, 5.94], [1.91, 7.24, 1.93], [9.05, 9.93, 1.87], [1.0, 3.5, 0.98], [6.79, 1.12, 1.6], [1.19, 5.51, 7.31], [7.87, 8.38, 3.72], [7.8, 4.0, 9.5], [2.94, 1.48, 9.53], [8.96, 1.91, 8.04], [8.12, 8.32, 6.36], [5.73, 9.25, 3.19], [3.46, 9.38, 7.88], [8.9, 4.62, 4.06], [5.61, 8.62, 5.73], [4.61, 6.79, 4.42], [2.16, 9.44, 10.27], [3.67, 5.09, 2.47], [3.59, 7.37, 9.52]], "Si": [[5.9, 7.03, 1.25], [0.77, 1.55, 5.9], [0.51, 6.92, 1.31], [4.38, 9.24, 2.33], [5.47, 1.41, 0.63], [2.68, 1.68, 3.5], [6.82, 9.15, 6.73], [5.08, 5.66, 5.65], [7.14, 4.72, 0.42], [0.56, 2.04, 1.39], [2.65, 8.53, 9.04], [3.12, 4.49, 3.97], [2.79, 0.55, 0.55], [7.82, 4.33, 5.3], [0.29, 4.19, 7.08], [9.57, 9.87, 0.32], [7.86, 1.3, 5.35], [5.83, 1.56, 7.64], [0.21, 7.15, 9.12], [0.15, 1.71, 8.63]]}}, "density": {"method": "The volume that VASP's r²SCAN+rVV10 gave after the learned potential's quench.", "known_error": "It was 4% from the measured density (root mean square) in 45 oxide glasses and dense films.", "g_per_cm3": 3.06}, "thermal_conductivity": {"method": "Calculated by the harmonic theory of Allen and Feldman, in r²SCAN+rVV10 without spin, by our plane-wave PAW DFT code. That relaxed the cell's atoms again at its volume, to 0.003 eV/Å, and found its force constants by perturbation theory, at 500 eV and Γ. They were interpolated to 4×4×4 wavevectors, with the long-ranged forces of the Born charges. A mode's diffusivity sums its couplings to the others by the heat flux, and we gave that sum's delta function a Gaussian's standard deviation of 1.6 meV, which is four spacings of the lower half of the modes. The modes have Bose–Einstein statistics, and the structure is frozen at every temperature. Anharmonicity, the long free paths of sound waves, any electrons' heat and a film's interfaces are left out.", "known_error": "It usually reads low, and it failed its check on films. For about 55 bulk oxide glasses at room temperature, it gave a median 0.8 of the measured value, and 0.65 to 1.1 for eight in ten. About a quarter of those were measured as diffusivities, which we multiplied by our own heat capacities. For 19 oxide and nitride films the median was 0.8 too, but that range was 0.5 to 1.6, and it predicted the changes between one laboratory's films no better than assuming none. In–Zn and In–Ga–Zn oxides read 0.45 to 0.75, and no oxide of Hf or Zr could be checked. Other temperatures are nearly unchecked, and the cold values can be much lower still, as Si₃N₄'s was at 100 K.", "cautions": ["Some of these results are doubtful; see the notes after them."], "at_300_k_w_per_m_k": 1.3, "along_x_y_and_z_at_300_k_w_per_m_k": [1.27, 1.25, 1.37], "by_temperature_w_per_m_k": {"100 K": 0.499, "150 K": 0.789, "200 K": 1.01, "250 K": 1.18, "300 K": 1.3, "400 K": 1.46, "500 K": 1.55, "600 K": 1.61}, "notes_on_the_results": {"cautions": ["In this cell, halving or doubling the Gaussian changes the value at 100 K by 13%."]}}, "dielectric_response": {"method": "Perturbation theory in r²SCAN+rVV10 by our DFT code, on a shifted 2×2×2 mesh, with the ions' part from the harmonic modes at Γ. One soft mode can dominate that part in a cell.", "known_error": "These weren't themselves checked against measurements. In 356 oxide cells both constants were a median 2% above those of a method in VASP, whose static constant erred by about 25% against measured oxides. That one was 1.6 to 1.8 times too high for five of nine films with much La or Zr, and only 0.4 to 0.6 of the four highest measured constants, those of Nb₂O₅, SrTa₂O₆, LaLuO₃ and a bismuth borate.", "electronic_dielectric_constant": 3.24, "static_dielectric_constant": 8.19, "mean_born_charges_e": {"Al": 2.85, "N": -2.25, "O": -1.92, "Si": 3.19}}, "run_times": ["r²SCAN+rVV10 relaxation, perturbation theory with a field and Allen–Feldman sums in our DFT code (99 atoms): 344 s on 16 vCPUs (AMD EPYC)."]}